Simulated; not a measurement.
{"formula": "Pd4AuGa", "space_group": "Cmmm", "property": "optical response and colour of a metal", "method": {"name": "r²SCAN", "program": "dft", "known_error": "In our tests on 21 metals, its reflectance near 633 nm missed the measured one by 4 percentage points in the median, but by 19 to 28 in copper, TiN and AuAl₂, and in an earlier test by 38 in VN."}, "notes": ["The spectrum is that of independent particles, without local fields or spin–orbit coupling. The free electrons' damping isn't calculated, but taken as 0.1 eV. The transitions between bands are smeared by 0.1 eV, and their lifetimes, which would smooth peaks and dips, are left out.", "A reflectance is a flat surface's at normal incidence, and the colour is that of its mirror reflection in daylight. They and ε are means over polarisations. The film is free-standing and has that mean ε, and the sunlight is AM1.5G. The sphere is far smaller than the wavelength, and a value for a range is a mean over photon energy.", "The lowest plasmon is taken as the first energy at which ε₁ rises through zero with an ε₂ under 2, or under 5 if that zero is sharp."], "values": {"unscreened_plasma_energy_of_free_electrons_eV": 5.05, "least_unscreened_plasma_energy_over_polarisations_eV": 3.82, "polarisation_of_plasmon_and_onset": "along a", "lowest_plasmon_eV": null, "interband_onset_eV": null, "reflectance_percent": {"450 nm": 51, "550 nm": 57, "633 nm": 63, "650 nm": 65}, "permittivity_at_633_nm": {"ε1": -9.3, "ε2": 15}, "interband_ε2": {"0.5 eV": 76, "0.75 eV": 64, "1 eV": 39, "1.25 eV": 30, "1.5 eV": 25, "2 eV": 14, "3 eV": 10, "5 eV": 5.6}, "plasmonic_quality_−ε1/ε2_at_633_nm": 0.61, "colour_CIELAB": {"L*": 81, "a*": 2, "b*": 6, "C*": 6}, "sunlight_absorbed_by_an_opaque_piece_percent": 34, "daylight_through_a_10_nm_film_percent": 30, "width_of_hyperbolic_range_eV": 0.0, "absorption_of_a_small_sphere_in_water_um2_per_um3": {"400 to 700 nm": 20, "700 to 1350 nm": 4.4}, "mean_interband_ε2_from_800_to_2500_nm": 44}, "structure": {"cell": {"a": 4.153, "b": 10.654, "c": 4.133}, "sites": [["Pd", "4i", 0, 0.3378, 0], ["Pd", "4j", 0, 0.1625, 0.5], ["Au", "2a", 0, 0, 0], ["Ga", "2c", 0.5, 0, 0.5]], "relaxed_in": "r²SCAN", "starting_structure": "a calculated one from the Alexandria database"}, "ground_state": {"method": "r²SCAN", "program": "dft", "energy_above_hull_meV_per_atom": 66, "magnetic_order": "none"}, "notes_on_the_results": {"notes": ["The free electrons' plasma energy is 5.05 eV (5.9 along a, 5.2 along b and 3.8 along c). The plasmon is given for light polarised along a, where the crystal conducts best. That polarisation's ε₁ first rises through zero at 7.84 eV, but with an ε₂ of 3.5 that is too damped to count as a plasmon. With such a loss a zero counts only if its width is under a fifth of its energy, and this one's width is more than that energy. That polarisation has no plasmon up to 24 eV.", "For light polarised along a, the ε₂ of the transitions between bands is already over 1 at 0.3 eV, the lowest energy that is looked at, so no onset is given.", "At 633 nm, by axis, ε is −6.2 + 13i along a, −14 + 17i along b and −7.6 + 15i along c. Depending on the polarisation, it reflects 59% along a, 70% along b and 61% along c, a contrast of 12 points by the unrounded values.", "The absorption of a small sphere of it in water has no strong, clear peak between 0.5 and 5 eV, but rises to 74 μm² per μm³ by 5 eV. The sphere's plasmon needs ε₁ near −3.5 and a small ε₂.", "From 6.57 eV to 7.83 eV, ε₁ is negative for one polarisation and positive for another, and that is the widest of several such stretches. But to count as hyperbolic it has to be larger in size than ε₂ in both, and no such range is 0.05 eV wide. Within that stretch it comes nearest at 7.33 eV, where ε is −0.40 + 3.9i along a, 0.38 + 3.7i along b and −0.12 + 3.8i along c."]}, "run_times": {"this_property": ["r²SCAN single point with independent-particle optics (6 atoms, 672 k-points, 336-point k-mesh for the optics, 102 bands, k·p interpolation between the k-points): 75 s on 4 vCPUs (AMD EPYC)."]}}